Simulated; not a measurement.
{"formula": "Ca2Rh", "space_group": "Fm-3m", "property": "shifts of the vibrations at Γ with pressure", "method": {"name": "harmonic modes at Γ, from force constants by perturbation theory in r²SCAN, in cells with 2% less and more volume, with the shape and atoms relaxed", "program": "The DFT code, with our own scripts for the modes and their slopes", "known_error": "In our only test on a metal, Sb, the slope was nearly twice the measured one, while in 14 insulators without moments, half of 62 measured slopes, all under 10 cm⁻¹ per GPa, were met within 0.4."}, "notes": ["A Grüneisen parameter is −d ln ν/d ln V, and a slope is that times the frequency over the bulk modulus, both at zero pressure and 0 K.", "In our tests, two codes' Grüneisen parameters differed by up to 0.15 for lines above 170 cm⁻¹, and mostly by up to 0.4 for those from 90 to 150, and none under 90 was compared. For a line near 90 cm⁻¹ that pressure softens fast, they were −5.9 and −4.4.", "In our tests on 20 non-magnetic metals in r²SCAN, 1.5 times the k-points along each axis changed the highest line's Grüneisen parameter by 3% or less in 18, and by 10 and 14% in the other two.", "The k-points can move a metal's low modes far: in our tests a denser mesh raised one by half in one metal, and made a large imaginary one real in another.", "The remaining notes are on the crystal's structure and ground state.", "A real form can lie above another if it is made at high pressure or temperature. DFT can also misrank two forms, as r²SCAN puts rutile above anatase, and hcp Co above bcc."], "caution": "Some of these results are doubtful; see the notes after them.", "values": {"highest_mode_slope_cm-1_per_GPa": 3.6, "highest_mode_gruneisen_parameter": 0.77, "least_gruneisen_parameter_of_modes_from_50_cm-1": 0.77, "modes": [{"frequency_cm-1": 131, "symmetry": "T1u", "allowed_in": "infrared", "gruneisen_parameter": 1.7, "slope_cm-1_per_GPa": 5.2, "kinetic_energy_and_motion": "Ca 56%, Rh 44%"}, {"frequency_cm-1": 199, "symmetry": "T2g", "allowed_in": "Raman", "gruneisen_parameter": 0.77, "slope_cm-1_per_GPa": 3.6, "kinetic_energy_and_motion": "Ca 100%"}], "bulk_modulus_GPa": 43}, "structure": {"cell": {"a": 6.878}, "sites": [["Ca", "8c", 0.25, 0.25, 0.25], ["Rh", "4a", 0, 0, 0]], "relaxed_in": "r²SCAN", "starting_structure": "a calculated one from the Materials Project"}, "ground_state": {"method": "r²SCAN", "program": "dft", "energy_above_hull_meV_per_atom": 118, "magnetic_order": "none"}, "notes_on_the_results": {"notes": ["If it's really a metal, free electrons largely hide the infrared lines.", "In its harmonic spectrum, by frozen waves, a mode at Γ or on the zone's boundary is too soft, beside the calculation's noise, to be sure of its frequency or that it's real.", "The remaining notes are on the crystal's structure and ground state.", "Another structure of this formula, one from Alexandria in space group I4/mcm, lies 101 meV per atom below the crystal."]}, "run_times": {"this_property": ["r²SCAN relaxation in a fixed cell, 3 runs (3 atoms, 14×14×14 k-mesh, 1 step): 12 s each on 4 vCPUs (Intel Xeon), summing to 36 s.", "r²SCAN DFPT Γ-point phonons with their ground state, 3 runs (3 atoms, 14×14×14 k-mesh): 36 s to 1.8 min each on 16 vCPUs, summing to 3.3 min.", "Together these used 55 vCPU-minutes."]}}